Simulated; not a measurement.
{"formula": "BaSbO(BO3)", "space_group": "Pnma", "property": "electric field gradients and quadrupole couplings", "method": {"name": "r²SCAN", "program": "dft", "known_error": "In our tests on 74 crystals, 83 quadrupole couplings of various elements lay typically 10% from the measured ones, and within 25% four times in five, though small ones can be far off."}, "notes": ["The gradients are for atoms at rest. Vzz is the tensor's principal value of largest size. A coupling is the size of eQVzz/h, for the isotope's tabulated quadrupole moment Q (Stone, IAEA, INDC(NDS)-0833, 2021). A site's number counts its element's sites in the structure's order.", "Spin–orbit coupling is left out, which can move the gradients at and beside Sb. In our tests it moved some heavy elements' by next to nothing, and Bi's in Bi₂Se₃ by over half.", "The remaining notes are on the crystal's structure and ground state.", "The gap in r²SCAN is typically 20 to 30% too narrow, by our tests."], "structure": {"cell": {"a": 8.662, "b": 5.076, "c": 9.824}, "sites": [["Ba", "4c", 0.0063, 0.25, 0.1883], ["Sb", "4c", 0.1964, 0.25, 0.5523], ["B", "4c", 0.298, 0.25, 0.9511], ["O", "4c", 0.3036, 0.25, 0.0908], ["O", "4c", 0.4132, 0.25, 0.5802], ["O", "8d", 0.2061, 0.5101, 0.3856]], "relaxed_in": "r²SCAN", "starting_structure": "a guess, made by putting other elements into another crystal's structure, and relaxing or resizing it with learned potentials"}, "values": {"sites": {"Ba": {"Vzz_1e21_V_per_m2": 4.74, "asymmetry": 0.08, "isotope": "137Ba", "quadrupole_coupling_size_MHz": 27.0, "highest_NQR_line_MHz": 13.5}, "Sb": {"Vzz_1e21_V_per_m2": -48.9, "asymmetry": 0.35, "Vzz_axis": "at 28° to its shortest bond (to O)", "isotope": "121Sb", "quadrupole_coupling_size_MHz": 642, "highest_NQR_line_MHz": 188}, "B": {"Vzz_1e21_V_per_m2": 2.64, "asymmetry": 0.0, "isotope": "11B", "quadrupole_coupling_size_MHz": 2.59, "highest_NQR_line_MHz": 1.29}, "O1": {"Vzz_1e21_V_per_m2": 3.11, "asymmetry": 0.32, "isotope": "17O", "quadrupole_coupling_size_MHz": 1.93, "highest_NQR_line_MHz": 0.567}, "O2": {"Vzz_1e21_V_per_m2": 9.0, "asymmetry": 0.09, "isotope": "17O", "quadrupole_coupling_size_MHz": 5.57, "highest_NQR_line_MHz": 1.67}, "O3": {"Vzz_1e21_V_per_m2": 4.86, "asymmetry": 0.35, "isotope": "17O", "quadrupole_coupling_size_MHz": 3.01, "highest_NQR_line_MHz": 0.882}}}, "ground_state": {"method": "r²SCAN", "program": "dft", "energy_above_hull_meV_per_atom": 0, "magnetic_order": "none"}, "notes_on_the_results": {"notes": ["By Löwdin's projections, Sb's p orbital along the axis of Vzz holds 0.86 electrons, and the two across it 0.53 each on average. These counts move charge from anions to cations, so they compare only between sites with like neighbours, and to about 0.03 electron. In our tests such counts followed large changes of a gradient, but not always those of about 10%."]}, "run_times": {"this_property": ["r²SCAN single point with electric field gradients (28 atoms, 90 k-points): 8 s on 16 vCPUs (AMD EPYC).", "r²SCAN single point (28 atoms, 90 k-points): 11 s on 16 vCPUs (AMD EPYC).", "Together these used 5.1 vCPU-minutes."]}}